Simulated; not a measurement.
{"what": "The least recoil energy that knocks O off a surface, as in sputtering and in the ion step of plasma atomic layer etching", "surface": "bare Al(100), then modified (added O: 4 in the cell, or 3.1 per nm²)", "kick": "It's given to the O atom, along the outward normal.", "series": "Other records change the material, its ending, the modifier, its coverage, the kicked atoms or the angle.", "method": "Born–Oppenheimer molecular dynamics in plane-wave PAW DFT, with r²SCAN in VASP, a cutoff of 400 eV and no dipole correction. It has a shifted 2×2 mesh, Gaussian smearing of 0.2 eV, whose free energy it follows, and the PAW files Al and O.", "search": "The kicked atoms are given one common velocity, and the rest start still, at 0 K. Velocity Verlet moves them on VASP's forces, with no thermostat and a time step that keeps each move under about 0.1 Å. As bonds stretch, the electrons are solved again from spin-polarised starts, and a lower state is taken. A trial near the threshold then goes back to about where that state became the lower. The energy that it still gains is added to the outward motion of the kicked atoms and their ligands. A trial ends once the leading atom has turned back, or has come clear, with whatever it carries, by 2.5 Å more than the covalent radii's sum and at least 4 Å, or by 0.8 Å less once it's over the whole slab and pulled by under 0.2 eV/Å. One that does neither in 1.6 ps or 700 steps, or that nears the slab's next image, counts as not leaving. One that is clear counts as leaving if it has energy to spare. That is its kinetic energy along the normal, less the binding that remains and the numerical drift of the total energy, of which a hot molecule, or one with atoms that weren't kicked, is charged only its rise's share. The binding comes from the slab and the fragment calculated apart, each neutral and as it stands. Kicks are tried until one that takes it off and one that doesn't lie within 6%. That assumes that a stronger kick never does less, which can fail where the atom runs into others or can take them with it. Where that seemed likely, a weaker kick was tried too.", "limits": "This is one site and one direction, and counts only the first flight. What leaves is taken to be neutral, and the electrons stay in their lowest state that was found. Their total spin is free to change, which a real flight may be too quick for, and would then cost more. There are no vibrations, which would spread the threshold, and no spin–orbit coupling, which would lower it for a heavy open-shell atom. It isn't the ion energy at which sputtering begins, since an ion passes on only part of its energy, and that has to be turned outwards.", "check_against_measurements": "Three thresholds in r²SCAN were checked against electron-beam damage. A threshold's largest part is the energy to free an atom, which was checked by 24 elements' cohesive energies, without zero-point or spin–orbit terms. In r²SCAN those are a mean of 0.36 eV (6%) off, and the differences between elements 0.51 eV (25%), of which 94% have the right sign. The three thresholds meet the marks that were set beforehand, but those differences miss theirs, of 20%, so a comparison between elemental solids is rough. Its bonds to other elements weren't checked.", "slab": "Al₈₀O₄, over 127 Å². The slab was cut from the bulk crystal, with 5 atomic layers. The lowest 2 are held at the bulk's places. The modified layer is the lowest, in r²SCAN+rVV10 in our DFT code, of those that learned potentials proposed after 6,852 trial structures. A plasma leaves a layer that is less ordered, and often thicker. Its lattice is r²SCAN+rVV10's, from our DFT code. Its free atoms were relaxed in r²SCAN in VASP, to a largest force of 0.03 eV/Å.", "threshold_in_r²SCAN": {"eV": 9.86, "between_eV": [9.644, 10.07], "found": "as the middle of those two kicks, to within 2.2%", "the_O_leaves_just_above_it_as": "O", "ratio_to_the_frozen_removal_energy": 1.24}, "the_kicked_atoms": {"about": "In r²SCAN, before the kick. Bonds are judged by distance, up to 1.25 times the covalent radii's sum, but none is counted between a compound's cations, and only one for an H on a non-metal. Bader's charges scatter by about 0.1 e between like atoms.", "kicked_mass_Da": 16.0, "depth_of_the_O_under_the_highest_atom_Å": 0.0, "bonds_to_the_rest_Å": {"O–Al": [1.78, 1.82, 1.94]}, "Bader_charges_e": {"the_kicked_O": -1.75, "mean_of_the_atoms_that_hold_it": {"Al": 1.11}}}, "frozen_removal_energy": {"about": "The energy to take the kicked atoms far away with every atom frozen, theirs and the slab's, as single points on the r²SCAN structure. The slab and the free atoms are each neutral, and each the lowest that a few starting spins led to. The other methods start from r²SCAN's electronic states, and only rVV10 has long-range dispersion. Nothing relaxes, so it's more than a desorption energy.", "eV": {"r²SCAN": 7.97, "r²SCAN+rVV10": 8.03, "PBEsol": 8.25, "RPBE": 7.33}, "the_methods": "agree that it costs energy", "spread_eV": 0.92, "spread_%_of_r²SCAN's": 11.5, "moments_in_r²SCAN_μB": {"free O": 2, "the slab that is left": 0.02}}, "trials_in_r²SCAN": [{"kick_eV": 9.644, "outcome": "the O turned back", "after_fs": 121, "steps_calculated": 62, "highest_rise_Å": 3.89, "gained_by_changes_of_spin_state_eV": 0.03, "drift_of_the_total_energy_%_of_the_kick": 0.2}, {"kick_eV": 10.07, "outcome": "O leaves", "after_fs": 91, "steps_calculated": 56, "highest_rise_Å": 4.62, "kinetic_energy_along_the_normal_eV": 0.72, "binding_that_remains_eV": 0.33, "spare_eV": 0.34, "gained_by_changes_of_spin_state_eV": 0.03, "drift_of_the_total_energy_%_of_the_kick": 0.5}, {"kick_eV": 10.51, "outcome": "O leaves", "after_fs": 62, "steps_calculated": 48, "highest_rise_Å": 3.98, "kinetic_energy_along_the_normal_eV": 1.65, "binding_that_remains_eV": 0.39, "spare_eV": 1.18, "gained_by_changes_of_spin_state_eV": 0.03, "drift_of_the_total_energy_%_of_the_kick": 0.7}, {"kick_eV": 11.45, "outcome": "O leaves", "after_fs": 53, "steps_calculated": 48, "highest_rise_Å": 4.0, "kinetic_energy_along_the_normal_eV": 2.8, "binding_that_remains_eV": 0.32, "spare_eV": 2.46, "gained_by_changes_of_spin_state_eV": 0.03, "drift_of_the_total_energy_%_of_the_kick": 0.2}], "the_slowest_flight_that_left": {"about": "In r²SCAN, after the kick of 10.07 eV. The rise, the kinetic energy and the pull are along the normal, for the centre of mass of the kicked atoms with any ligands that hung on them, less any that have broken away. Their moment is that within the PAW spheres, which hold only part of it.", "columns": ["fs", "rise_Å", "kinetic_energy_eV", "the_cell's_potential_energy_eV", "pull_back_eV_per_Å", "moment_μB"], "rows": [[4.98, 0.54, 8.89, 1.15, 4.09, 0.0], [10.54, 1.07, 6.3, 3.6, 5.22, 0.0], [16.14, 1.51, 4.18, 5.45, 3.84, 0.64], [24.48, 2.04, 2.76, 6.56, 1.81, 1.01], [34.44, 2.57, 1.97, 7.19, 1.25, 1.13], [44.01, 3.0, 1.52, 7.63, 0.87, 1.19], [57.08, 3.52, 1.14, 8.05, 0.58, 1.24], [71.85, 4.03, 0.88, 8.28, 0.41, 1.28], [88.15, 4.54, 0.73, 8.52, 0.22, 1.31]], "hardest_pull_eV_per_Å": 5.22, "at_a_rise_of_Å": 1.07, "as_O_comes_clear": {"angle_from_the_normal_deg": 21, "kinetic_energy_of_its_sideways_motion_eV": 0.11, "kinetic_energy_of_the_slab_eV": 0.74, "largest_move_of_an_atom_of_the_slab_Å": 1.26}}, "least_energy_of_a_particle_that_could_give_the_kick": {"about": "By the kinematics of one elastic head-on collision, from the r²SCAN threshold. They hold only for one direct hit from behind the atom, as by an electron that has crossed a thin foil, and aren't thresholds for a plasma's ions.", "an_ion_eV": {"He": 15.4, "Ne": 9.99, "Ar": 12.1, "Kr": 18.3, "Xe": 25.5}, "an_electron_keV": 67.4}, "tests_of_the_method": {"The frozen removal energy in r²SCAN on a Γ-centred 3×3 mesh": {"eV": 7.96, "difference_eV": -0.01, "difference_%": -0.1}}, "structure": {"about": "In Å, with atoms counted from 0.", "cell": [[11.281, 0.0, 0.0], [0.0, 11.281, 0.0], [0.0, 0.0, 23.0]], "symbols": ["Al", "Al", "Al", "Al", "Al", "Al", "Al", "Al", "Al", "Al", "Al", "Al", "Al", "Al", "Al", "Al", "Al", "Al", "Al", "Al", "Al", "Al", "Al", "Al", "Al", "Al", "Al", "Al", "Al", "Al", "Al", "Al", "Al", "Al", "Al", "Al", "Al", "Al", "Al", "Al", "Al", "Al", "Al", "Al", "Al", "Al", "Al", "Al", "Al", "Al", "Al", "Al", "Al", "Al", "Al", "Al", "Al", "Al", "Al", "Al", "Al", "Al", "Al", "Al", "Al", "Al", "Al", "Al", "Al", "Al", "Al", "Al", "Al", "Al", "Al", "Al", "Al", "Al", "Al", "O", "O", "O", "Al", "O"], "positions": [[1.41, 1.41, 2.0], [1.41, 4.23, 2.0], [1.41, 7.051, 2.0], [1.41, 9.871, 2.0], [4.23, 1.41, 2.0], [4.23, 4.23, 2.0], [4.23, 7.051, 2.0], [4.23, 9.871, 2.0], [7.051, 1.41, 2.0], [7.051, 4.23, 2.0], [7.051, 7.051, 2.0], [7.051, 9.871, 2.0], [9.871, 1.41, 2.0], [9.871, 4.23, 2.0], [9.871, 7.051, 2.0], [9.871, 9.871, 2.0], [2.82, 2.82, 3.994], [2.82, 5.64, 3.994], [2.82, 8.461, 3.994], [2.82, 0.0, 3.994], [5.64, 2.82, 3.994], [5.64, 5.64, 3.994], [5.64, 8.461, 3.994], [5.64, 0.0, 3.994], [8.461, 2.82, 3.994], [8.461, 5.64, 3.994], [8.461, 8.461, 3.994], [8.461, 0.0, 3.994], [0.0, 2.82, 3.994], [0.0, 5.64, 3.994], [0.0, 8.461, 3.994], [0.0, 0.0, 3.994], [4.231, 4.222, 6.139], [4.233, 7.051, 6.139], [4.238, 9.871, 6.124], [4.23, 1.405, 6.135], [7.035, 4.232, 6.116], [7.026, 7.047, 6.114], [7.033, 9.869, 6.095], [7.028, 1.415, 6.09], [9.864, 4.228, 6.015], [9.884, 7.05, 6.053], [9.891, 9.869, 6.085], [9.875, 1.405, 6.041], [1.439, 4.223, 6.051], [1.438, 7.063, 6.081], [1.418, 9.866, 6.107], [1.424, 1.399, 6.082], [5.616, 5.629, 8.195], [5.646, 8.463, 8.187], [5.646, 0.007, 8.179], [5.624, 2.825, 8.21], [8.498, 5.645, 8.098], [8.457, 8.458, 8.088], [8.449, -0.003, 8.05], [8.468, 2.819, 8.073], [0.008, 5.635, 8.007], [-0.015, 8.454, 8.165], [-0.004, 0.027, 8.135], [-0.014, 2.832, 8.01], [2.802, 5.66, 8.149], [2.836, 8.475, 8.163], [2.827, -0.032, 8.15], [2.795, 2.803, 8.141], [7.125, 7.0, 10.202], [7.156, 9.847, 10.179], [7.465, 1.404, 10.336], [7.584, 4.25, 10.353], [9.687, 8.369, 10.525], [9.808, 10.986, 10.425], [10.145, 5.798, 10.565], [1.411, 7.127, 10.266], [1.158, 9.865, 10.286], [1.521, 1.292, 10.25], [1.523, 4.185, 10.315], [4.216, 7.063, 10.229], [4.235, 9.873, 10.22], [4.317, 1.397, 10.253], [4.253, 4.226, 10.225], [0.627, 2.726, 11.02], [0.646, 5.615, 11.027], [9.367, 4.248, 11.067], [10.159, 2.738, 10.523], [9.254, 1.306, 11.08]], "held_atoms": [0, 1, 2, 3, 4, 5, 6, 7, 8, 9, 10, 11, 12, 13, 14, 15, 16, 17, 18, 19, 20, 21, 22, 23, 24, 25, 26, 27, 28, 29, 30, 31], "kicked_atoms": [83], "direction_of_the_kick": [0, 0, 1], "moves_of_over_0.2_Å_by_the_end_of_the_trial_at_10.07_eV": {"Al 54": [0.07, 0.02, 0.23], "Al 66": [-0.29, 0.02, 0.01], "Al 69": [-0.11, 0.14, 0.72], "Al 73": [-0.21, 0.0, 0.03], "O 81": [0.04, -0.05, 0.25], "Al 82": [-0.05, -0.16, 1.25], "O 83": [0.69, 0.18, 4.62]}}, "run_times": ["r²SCAN relaxation in VASP (84 atoms): 1,108 s on 32 vCPUs (Intel Xeon).", "single point in VASP (r²SCAN), 7 runs (83 to 84 atoms): 370 to 2,298 s each on 32 vCPUs (AMD EPYC, Intel Xeon).", "single points of a free atom or molecule in VASP, in several spin states (r²SCAN) (1 atoms): 37 s on 16 vCPUs (AMD EPYC).", "a leg of a r²SCAN trajectory in VASP, 7 runs (84 atoms): 1,453 to 9,155 s each on 32 vCPUs (AMD EPYC, Intel Xeon).", "single points in VASP (r²SCAN, r²SCAN+rVV10, PBEsol, RPBE), 2 runs (83 to 84 atoms): 259 to 277 s each on 32 vCPUs (AMD EPYC, Intel Xeon).", "single points of a free atom or molecule in VASP, in several spin states (r²SCAN, r²SCAN+rVV10, PBEsol, RPBE) (1 atoms): 45 s on 16 vCPUs (AMD EPYC).", "r²SCAN single point in VASP, with Bader's charges by critic2 (84 atoms): 269 s on 32 vCPUs (AMD EPYC)."]}